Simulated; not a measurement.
{"formula": "Zn2Sn2SbAs3", "space_group": "C2", "property": "Pockels effect", "method": {"name": "r²SCAN perturbation theory for χ⁽²⁾, the Raman tensors and the Born charges, and r²SCAN+rVV10 finite displacements for the vibrations at Γ, in a clamped cell at 0 K and at low optical frequency", "program": "The DFT code, with our own scripts for combining those by Veithen, Gonze and Ghosez's formula", "known_error": "The error of these figures isn't known, since our tests against measurement counted no such run."}, "notes": ["If spin–orbit coupling, which this response leaves out, makes the real gap narrower than r²SCAN's is without it, the electrons' response is probably larger, and if it closes or inverts the gap these values don't hold.", "The remaining notes are on the crystal's structure and ground state.", "The ground state's two gaps alone don't show whether spin–orbit coupling has inverted the bands.", "With spin–orbit coupling a gap in r²SCAN+rVV10 is usually too narrow, unless the bands are inverted, so it needn't be nearer the real one than the gap without."], "caution": "Some of these results are doubtful; see the notes after them.", "values": {"largest_r_pm_per_V": null, "largest_n3r_pm_per_V": null, "largest_n3r_over_the_permittivity_along_the_field_pm_per_V": null}, "structure": {"cell": {"a": 13.328, "b": 5.943, "c": 5.956, "beta": 116.46}, "sites": [["Zn", "4c", 0.1314, 0, 0.8672], ["Sn", "4c", 0.1276, 0.4761, 0.3874], ["Sb", "2a", 0, 0.7682, 0], ["As", "2b", 0, 0.2106, 0.5], ["As", "4c", 0.2498, 0.7372, 0.7707]], "relaxed_in": "r²SCAN+rVV10", "starting_structure": "a calculated one from the Open Quantum Materials Database"}, "ground_state": {"method": "r²SCAN+rVV10", "program": "dft", "energy_above_hull_meV_per_atom": 14, "magnetic_order": "none"}, "notes_on_the_results": {"notes": ["This run failed a check, so its figures are only in these notes, as calculated, and aren't given as values. In r²SCAN+rVV10 the gap is only 0.17 eV, under our limit of 0.3 eV, below which a response of third order may be far off. In r²SCAN+rVV10 the least direct gap is only 0.17 eV, under our limit of 0.7 eV, below which a response of third order depends strongly on the gap, and may not be converged. In r²SCAN+rVV10 the least direct gap is only 0.17 eV, under our limit of 0.3 eV, below which the response to a field may not be converged.", "The electrons' response keeps r²SCAN's own gap, which is about 0.2 eV on its k-mesh, though a mesh can miss the band edges. The cell is clamped, as above its acoustic resonances, so the part that a piezoelectric strain adds is left out.", "r in pm/V, with its electrons' and its ions' parts in brackets, and x along a, y along b and z normal to both: r₆₁ = +5.43 (+8.03, −2.60), r₁₂ = +4.52 (+7.15, −2.64), r₆₃ = −4.21 (−5.32, +1.11), r₄₁ = −4.18 (−5.49, +1.31), r₅₂ = −3.74 (−5.23, +1.48), r₃₂ = −2.92 (−3.99, +1.07), and the other independent entries are smaller.", "The largest coefficient for any polarisation of the light and direction of the field is 8.21 pm/V, for light polarised at θ = 72° from z and φ = 138° from x, and a field at θ = 69° from z and φ = 148° from x. The clamped permittivity along that field is 18.3.", "Of that coefficient, taken as positive, the electrons give +11.6 pm/V and the ions −3.44. The ions' largest parts come from the vibrations at 227 cm⁻¹ (−1.54 pm/V, with its kinetic energy 62% on As and 35% on Sn) and 222 cm⁻¹ (−0.54 pm/V, with 58% on As and 35% on Zn).", "The electrons' refractive index n at low frequency is 3.773 for light polarised at θ = 18° from z and φ = 0° from x; 3.898 along b; 4.092 at θ = 72° from z and φ = 180° from x (x lies along a, and z is normal to a and b). A field E changes the refractive index n by −n³rE/2.", "The product n³r reaches 531 pm/V, for about the same light and field as r.", "The ratio of n³r to the clamped permittivity along the field reaches 29.2 pm/V, for about the same light and field as n³r.", "The remaining notes are on the crystal's structure and ground state.", "In r²SCAN+rVV10, a gap as narrow as this crystal's is often half the real one, or less."]}, "run_times": {"this_property": ["r²SCAN DFPT Raman tensors and χ⁽²⁾ with their ground state (8 atoms, 4×4×4 k-mesh, 8×8×8 k-mesh for the density and further k-points of its own for the field's response): 32 min on 16 vCPUs (AMD EPYC).", "r²SCAN+rVV10 finite-difference Γ-point phonons with their ground state (8 atoms, 200 k-points): 2.9 min on 16 vCPUs (AMD EPYC).", "r²SCAN DFPT permittivity and Born charges with their ground state (8 atoms, 200 k-points, 11×11×11 k-mesh for the density and further k-points of its own for the field's response): 4.4 min on 16 vCPUs (AMD EPYC).", "Together these used 11 vCPU-hours."]}}